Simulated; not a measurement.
{"formula": "V6Ga7", "space_group": "Cm", "property": "electric field gradients and quadrupole couplings", "method": {"name": "r²SCAN", "program": "dft", "known_error": "In our tests on 74 crystals, none a known magnet or with a U, 83 quadrupole couplings lay typically 10% from the measured ones, but small ones can be far off, and in four salts with nearly degenerate d orbitals Fe's Mössbauer splittings were mostly 1.6 to 3 times too large."}, "notes": ["The gradients are for atoms at rest. Vzz is the tensor's principal value of largest size. A coupling is the size of eQVzz/h, for the isotope's tabulated quadrupole moment Q (Stone, IAEA, INDC(NDS)-0833, 2021). A site's number counts its element's sites in the structure's order.", "The gradients are those of the magnetic state, whose order, uneven filling of the orbitals or slight distortion can give a site a gradient or an asymmetry that the structure's symmetry forbids. Where it makes a site's atoms differ, the largest is given. An NQR line leaves out the hyperfine field of that order, which would split it.", "The remaining notes are on the crystal's structure and ground state.", "r²SCAN can give a metal moments that are too large, or that the real one lacks, and can choose the wrong order."], "caution": "Some of these results are doubtful; see the notes after them.", "values": {"sites": {"V1": {"Vzz_1e21_V_per_m2": 2.4, "asymmetry": 0.47, "isotope": "51V", "quadrupole_coupling_size_MHz": 3.02, "highest_NQR_line_MHz": 0.632}, "V2": {"Vzz_1e21_V_per_m2": 6.17, "asymmetry": 0.77, "isotope": "51V", "quadrupole_coupling_size_MHz": 7.76, "highest_NQR_line_MHz": 1.56}, "V3": {"Vzz_1e21_V_per_m2": 7.1, "asymmetry": 0.53, "isotope": "51V", "quadrupole_coupling_size_MHz": 8.93, "highest_NQR_line_MHz": 1.86}, "V4": {"Vzz_1e21_V_per_m2": -2.84, "asymmetry": 0.95, "isotope": "51V", "quadrupole_coupling_size_MHz": 3.57, "highest_NQR_line_MHz": 0.69}, "V5": {"Vzz_1e21_V_per_m2": 1.11, "asymmetry": 0.54, "isotope": "51V", "quadrupole_coupling_size_MHz": 1.39, "highest_NQR_line_MHz": 0.289}, "V6": {"Vzz_1e21_V_per_m2": 4.84, "asymmetry": 0.08, "isotope": "51V", "quadrupole_coupling_size_MHz": 6.09, "highest_NQR_line_MHz": 1.3}, "V7": {"Vzz_1e21_V_per_m2": 3.86, "asymmetry": 0.82, "isotope": "51V", "quadrupole_coupling_size_MHz": 4.86, "highest_NQR_line_MHz": 0.966}, "V8": {"Vzz_1e21_V_per_m2": -5.23, "asymmetry": 0.99, "isotope": "51V", "quadrupole_coupling_size_MHz": 6.57, "highest_NQR_line_MHz": 1.26}, "V9": {"Vzz_1e21_V_per_m2": 2.36, "asymmetry": 0.25, "isotope": "51V", "quadrupole_coupling_size_MHz": 2.97, "highest_NQR_line_MHz": 0.633}, "Ga1": {"Vzz_1e21_V_per_m2": 13.2, "asymmetry": 0.63, "Vzz_axis": "along b", "isotope": "69Ga", "quadrupole_coupling_size_MHz": 54.5, "highest_NQR_line_MHz": 29.0}, "Ga2": {"Vzz_1e21_V_per_m2": -8.7, "asymmetry": 0.09, "Vzz_axis": "towards a neighbouring V", "isotope": "69Ga", "quadrupole_coupling_size_MHz": 36.0, "highest_NQR_line_MHz": 18.0}, "Ga3": {"Vzz_1e21_V_per_m2": -4.72, "asymmetry": 0.15, "Vzz_axis": "towards a neighbouring V", "isotope": "69Ga", "quadrupole_coupling_size_MHz": 19.5, "highest_NQR_line_MHz": 9.8}, "Ga4": {"Vzz_1e21_V_per_m2": -8.65, "asymmetry": 0.18, "Vzz_axis": "at 16° to its shortest bond (to V)", "isotope": "69Ga", "quadrupole_coupling_size_MHz": 35.8, "highest_NQR_line_MHz": 18.0}, "Ga5": {"Vzz_1e21_V_per_m2": -11.2, "asymmetry": 0.61, "Vzz_axis": "at 15° to its shortest bond (to V)", "isotope": "69Ga", "quadrupole_coupling_size_MHz": 46.1, "highest_NQR_line_MHz": 24.5}, "Ga6": {"Vzz_1e21_V_per_m2": -10.7, "asymmetry": 0.73, "Vzz_axis": "towards a neighbouring V", "isotope": "69Ga", "quadrupole_coupling_size_MHz": 44.4, "highest_NQR_line_MHz": 24.1}, "Ga7": {"Vzz_1e21_V_per_m2": 8.53, "asymmetry": 0.67, "Vzz_axis": "at 80° to its shortest bond (to V)", "isotope": "69Ga", "quadrupole_coupling_size_MHz": 35.2, "highest_NQR_line_MHz": 18.9}, "Ga8": {"Vzz_1e21_V_per_m2": -12.6, "asymmetry": 0.66, "Vzz_axis": "towards a neighbouring V", "isotope": "69Ga", "quadrupole_coupling_size_MHz": 52.2, "highest_NQR_line_MHz": 27.9}}}, "structure": {"cell": {"a": 9.154, "b": 12.812, "c": 7.819, "beta": 124.35}, "sites": [["V", "2a", 0, 0, 0], ["V", "2a", 0.0088, 0, 0.6618], ["V", "2a", 0.3268, 0, 0.6857], ["V", "2a", 0.4458, 0, 0.4361], ["V", "2a", 0.6479, 0, 0.3084], ["V", "2a", 0.66, 0, 0.8582], ["V", "4b", 0.2541, 0.3934, 0.6447], ["V", "4b", 0.3355, 0.3292, 0.0099], ["V", "4b", 0.4857, 0.1702, 0.647], ["Ga", "2a", 0.303, 0, 0.0274], ["Ga", "2a", 0.9226, 0, 0.2695], ["Ga", "4b", 0.0388, 0.3646, 0.0057], ["Ga", "4b", 0.0875, 0.1743, 0.9225], ["Ga", "4b", 0.1753, 0.1264, 0.322], ["Ga", "4b", 0.2088, 0.1868, 0.683], ["Ga", "4b", 0.3394, 0.33, 0.3923], ["Ga", "4b", 0.4767, 0.1813, 0.2917]], "relaxed_in": "r²SCAN", "starting_structure": "a calculated one from the Materials Project"}, "ground_state": {"method": "r²SCAN", "program": "dft", "energy_above_hull_meV_per_atom": 93, "magnetic_order": "ferrimagnetic"}, "notes_on_the_results": {"notes": ["By Löwdin's projections, Ga1's p orbital along the axis of Vzz holds 0.54 electrons, and the two across it 0.85 each on average; Ga5's p orbital along the axis of Vzz holds 0.89 electrons, and the two across it 0.66 each on average; Ga8's p orbital along the axis of Vzz holds 0.96 electrons, and the two across it 0.66 each on average. These counts move charge from anions to cations, so they compare only between sites with like neighbours, and to about 0.03 electron. In our tests such counts followed large changes of a gradient, but not always those of about 10%.", "At V1, V2, V3, V4, V5, V6, V7, V8 and V9, a coarser mesh of k-points may change the gradient by up to a quarter, or by 0.04 × 10²¹ V/m² where it is small.", "Where the asymmetry is near 1, Vzz's sign and axis say little."]}, "run_times": {"this_property": ["r²SCAN single point with electric field gradients, 2 runs (26 atoms, spin-polarised): 2.4 min (160 k-points) and 11 min (256 k-points) on 16 vCPUs.", "r²SCAN single point (26 atoms, 256 k-points, spin-polarised): 15 min on 16 vCPUs (Intel Xeon).", "Together these used 7.5 vCPU-hours."]}}